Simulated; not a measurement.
{"formula": "Sr3CoNbO7", "space_group": "I4_1cd", "property": "electric field gradients and quadrupole couplings", "method": {"name": "r²SCAN+U (U = 2.3 eV on Co)", "program": "dft", "known_error": "In our tests on 74 crystals, none a known magnet or with a U, 83 quadrupole couplings lay typically 10% from the measured ones, but small ones can be far off, and in four salts with nearly degenerate d orbitals Fe's Mössbauer splittings were mostly 1.6 to 3 times too large."}, "notes": ["The gradients are for atoms at rest. Vzz is the tensor's principal value of largest size. A coupling is the size of eQVzz/h, for the isotope's tabulated quadrupole moment Q (Stone, IAEA, INDC(NDS)-0833, 2021). A site's number counts its element's sites in the structure's order.", "The gradients are those of the magnetic state, whose order, uneven filling of the orbitals or slight distortion can give a site a gradient or an asymmetry that the structure's symmetry forbids. Where it makes a site's atoms differ, the largest is given. An NQR line leaves out the hyperfine field of that order, which would split it.", "The remaining notes are on the crystal's structure and ground state.", "In our tests on oxides, the gap in r²SCAN with a U missed measured ones by 0.5 eV on average, and was about as often too wide as too narrow.", "r²SCAN+U can choose the wrong magnetic order, or give one to a crystal that really has none.", "With a U, an order of the d orbitals can distort a crystal far more than it really does."], "caution": "The crystal's structure or ground state is in some doubt; see the notes after the results.", "structure": {"cell": {"a": 5.494, "c": 42.903}, "sites": [["Sr", "8a", 0, 0, 0], ["Sr", "8a", 0, 0, 0.0822], ["Sr", "8a", 0, 0, 0.1871], ["Co", "8a", 0, 0, 0.2882], ["Nb", "8a", 0, 0, 0.3881], ["O", "8a", 0, 0, 0.2416], ["O", "8a", 0, 0, 0.3441], ["O", "8a", 0, 0, 0.4362], ["O", "16b", 0.1955, 0.1955, 0.1395], ["O", "16b", 0.2378, 0.2602, 0.5426]], "relaxed_in": "r²SCAN+U (U = 2.3 eV on Co)", "starting_structure": "a calculated one from the Materials Project"}, "values": {"sites": {"Sr1": {"Vzz_1e21_V_per_m2": 0.58, "asymmetry": 0.34, "isotope": "87Sr", "quadrupole_coupling_size_MHz": 4.26, "highest_NQR_line_MHz": 0.703}, "Sr2": {"Vzz_1e21_V_per_m2": -0.76, "asymmetry": 0.06, "isotope": "87Sr", "quadrupole_coupling_size_MHz": 5.62, "highest_NQR_line_MHz": 0.937}, "Sr3": {"Vzz_1e21_V_per_m2": -10.4, "asymmetry": 0.47, "isotope": "87Sr", "quadrupole_coupling_size_MHz": 76.5, "highest_NQR_line_MHz": 12.5}, "Co": {"Vzz_1e21_V_per_m2": 9.1, "asymmetry": 0.24, "isotope": "59Co", "quadrupole_coupling_size_MHz": 92.4, "highest_NQR_line_MHz": 19.7}, "Nb": {"Vzz_1e21_V_per_m2": -7.21, "asymmetry": 0.01, "Vzz_axis": "along c (towards a neighbouring O)", "isotope": "93Nb", "quadrupole_coupling_size_MHz": 55.8, "highest_NQR_line_MHz": 9.3}, "O1": {"Vzz_1e21_V_per_m2": 2.18, "asymmetry": 0.42, "isotope": "17O", "quadrupole_coupling_size_MHz": 1.35, "highest_NQR_line_MHz": 0.391}, "O2": {"Vzz_1e21_V_per_m2": -1.63, "asymmetry": 0.08, "isotope": "17O", "quadrupole_coupling_size_MHz": 1.01, "highest_NQR_line_MHz": 0.302}, "O3": {"Vzz_1e21_V_per_m2": -0.92, "asymmetry": 0.01, "isotope": "17O", "quadrupole_coupling_size_MHz": 0.568, "highest_NQR_line_MHz": 0.17}, "O4": {"Vzz_1e21_V_per_m2": -1.75, "asymmetry": 0.44, "isotope": "17O", "quadrupole_coupling_size_MHz": 1.08, "highest_NQR_line_MHz": 0.313}, "O5": {"Vzz_1e21_V_per_m2": 6.42, "asymmetry": 0.11, "isotope": "17O", "quadrupole_coupling_size_MHz": 3.97, "highest_NQR_line_MHz": 1.19}}}, "ground_state": {"method": "r²SCAN+U", "program": "dft", "energy_above_hull_meV_per_atom": 32, "magnetic_order": "antiferromagnetic", "kind_of_order_is_decided_in_this_method": false}, "notes_on_the_results": {"notes": ["By Löwdin's projections, Nb's d orbitals hold 3.08 electrons, and dxy + dx²−y² − (dxz + dyz)/2 − dz² is −0.12, with z along the axis of Vzz. These counts move charge from anions to cations, so they compare only between sites with like neighbours, and to about 0.03 electron. A positive imbalance makes Vzz more positive, but uneven p orbitals, which aren't counted, often outweigh it.", "The remaining notes are on the crystal's structure and ground state.", "The crystal's relaxation began in space group Pm with 48 atoms in the primitive cell, and ended within 0.03 Å of the higher symmetry of space group I4_1cd.", "The electrons with a U may settle in several states, and this is the lowest that a search found in this cell."]}, "run_times": {"this_property": ["r²SCAN+U single point with electric field gradients (96 atoms, 49 k-points, spin-polarised): 18 min on 32 vCPUs (Intel Xeon).", "r²SCAN+U single point (96 atoms, 49 k-points, spin-polarised): 25 min on 32 vCPUs (Intel Xeon).", "Together these used 23 vCPU-hours."]}}